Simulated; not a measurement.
{"formula": "Sr2FePtO6", "space_group": "P2_1/c", "property": "orbital make-up of the electronic states", "method": {"name": "r²SCAN+U (U = 2.5 eV on Fe), with Löwdin's projections of the states", "program": "our DFT code", "known_error": "In our tests on eleven compounds of Cr to Ni, VASP's U, which acts on other orbitals than our DFT code's, gave the d states 1 to 9 points more of the valence edge, in one made the lowest empty state another band's, and moved the d states' centre up by up to 0.4 eV and the anion's p down by up to 0.6 in the five where those were compared, while another choice of orbitals often changes a share by 10 to 60% of itself."}, "notes": ["Our DFT code projects the states on free atoms' orbitals, made orthogonal by Löwdin's method, and our own script averages over energy, so counts and shares are approximate.", "A shell's centre is the mean energy of the middle 80% of its filled states, over all its element's atoms, and its marks are the means around their 10% and 90% points. Its count includes its share of the bonds, so a formally empty shell has one too.", "What a shell has below the lowest energy that is counted, as in the 2s bands of N, O and F, is left out, so its count can be short.", "Energies are from the Fermi level, and states are counted down to −12 eV. A shell may have gaps between its marks, so its centre is a mean and needn't be a level. Weight in a distant band can pull a mark far out, and the centre too.", "The U lowers the filled states of the shell that it acts on and raises the empty ones, so these figures depend on its size.", "Densities of states are of both spins, and are converged to about 5%, except beside narrow peaks and in dips. Those at the Fermi level are averaged over about 0.1 eV, so beside a steep edge they take in its tail.", "The rest of the states lies in shells that aren't named, such as most elements' outer s, or in no orbital, as between the atoms. Most metals' empty p shells aren't projected on, so their neighbours' counts and shares take in part of that weight.", "The empty d shell of Sr is projected on for the shares, and not for the counts.", "The d shell of Sr is wide enough to take in part of the neighbours' states, so its weight at the Fermi level can be too high.", "These states are calculated without spin–orbit coupling, which would split Pt 5d.", "The remaining notes are on the crystal's structure and ground state.", "The magnetic orders were compared without spin–orbit coupling, which is strong on Pt, and can change which is lowest.", "r²SCAN+U can choose the wrong magnetic order, or give one to a crystal that really has none."], "caution": "The crystal's structure or ground state is in some doubt; see the notes after the results.", "structure": {"cell": {"a": 5.592, "b": 5.553, "c": 9.651, "beta": 125.39}, "sites": [["Sr", "4e", 0.252, 0.0144, 0.7499], ["Fe", "2a", 0, 0, 0], ["Pt", "2d", 0.5, 0, 0.5], ["O", "4e", 0.2024, 0.0031, 0.2509], ["O", "4e", 0.2555, 0.7282, 0.0252], ["O", "4e", 0.2972, 0.2299, 0.025]], "relaxed_in": "r²SCAN+U (U = 2.5 eV on Fe)", "starting_structure": "a calculated one from the Alexandria database"}, "values": {"filled_shells": {"Fe 3d": {"electrons_per_atom": 5.7, "centre_eV": -5.99, "lower_mark_eV": -7.7, "upper_mark_eV": -2.1}, "Pt 5d": {"electrons_per_atom": 7.3, "centre_eV": -4.63, "lower_mark_eV": -6.9, "upper_mark_eV": -0.5}, "O 2p": {"electrons_per_atom": 5.1, "centre_eV": -2.87, "lower_mark_eV": -6.3, "upper_mark_eV": -0.8}}, "states_at_the_fermi_level_per_eV_per_atom": 0.32, "mean_states_per_eV_per_atom_in_ranges_from_the_fermi_level": {"−1.5 to 0 eV": 0.65, "−0.3 to 0 eV": 0.39, "0 to 0.3 eV": 0.31, "0 to 1.5 eV": 0.07}, "shares_at_the_fermi_level_percent": {"O 2p": 60, "Pt 5d": 34, "Sr 4d": 3, "Fe 3d": 1, "the rest": 2}, "states_at_the_fermi_level_per_eV_per_atom_of_its_element": {"Sr 4d": 0.049, "Fe 3d": 0.042, "Pt 5d": 1.09, "O 2p": 0.32}}, "ground_state": {"method": "r²SCAN+U", "program": "our DFT code", "energy_above_hull_meV_per_atom": 0, "magnetic_order": "ferromagnetic", "kind_of_order_is_decided_in_this_method": false}, "notes_on_the_results": {"notes": ["Within 1.5 eV of the Fermi level the density of states, per eV and atom and averaged over about 0.1 eV, is highest (1.07) at the lower end of that range. Unaveraged, it is under 0.002, as in a gap or a very light band, from about +0.37 to +1.37 eV.", "The remaining notes are on the crystal's structure and ground state.", "The magnetic order is undecided, since the lowest states are too close to rank with confidence.", "The electrons with a U may settle in several states, and this is the lowest that a search found in this cell.", "The crystal comes out as a metal with its U, which suits insulators: a U favours moments, and an order of charges or orbitals that would open a gap can be missed.", "Spin–orbit coupling takes the ground state's density of states at the Fermi level from 0.32 to 0.40 per eV per atom."]}, "run_times": {"this_property": ["Our DFT code, r²SCAN+U single point with density of states, 2 runs (20 atoms, 245 k-points, 1,296-point k-mesh for the density of states, spin-polarised): 2.5 to 4.7 min each on 16 vCPUs (AMD EPYC).", "Of these, the runs added for the analysis of the shells (methods run: r²SCAN+U) used 41 vCPU-minutes.", "Of these, the runs added for the analysis of the Fermi level (methods run: r²SCAN+U) used 75 vCPU-minutes.", "A calculation may also rest on runs that weren't added for it."]}}